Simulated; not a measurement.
{"formula": "SrRu2Ga2C", "space_group": "P4/mmm", "property": "band gap", "method": {"name": "HSE06, without phonons or spin–orbit coupling", "program": "dft", "known_error": "In our tests HSE06 closed several narrow gaps, of up to 0.3 eV, and an optical one of 0.75 eV. A zero can also be false where the real crystal has a lower symmetry."}, "structure": {"cell": {"a": 4.1, "c": 5.77}, "sites": [["Sr", "1a", 0, 0, 0], ["Ru", "2e", 0, 0.5, 0.5], ["Ga", "2h", 0.5, 0.5, 0.2282], ["C", "1b", 0, 0, 0.5]], "relaxed_in": "r²SCAN", "starting_structure": "a calculated one, made by putting other elements into a structure from the Materials Project or the Crystallography Open Database and relaxing it with the learned potential PET-OMat"}, "values": {"band_gap_eV": 0.0}, "ground_state": {"method": "r²SCAN", "program": "dft", "energy_above_hull_meV_per_atom": 0, "band_gap_eV": 0.0, "magnetic_order": "none"}, "run_times": {"this_property": ["HSE06 single point with band energies (6 atoms, 245 k-points, bands at 8 k-points): 99 s on 16 vCPUs (AMD EPYC)."]}}